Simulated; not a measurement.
{"material": "Fm-3m Pt(111) on P-3m1 PtTe₂(0001)", "family": "joints between two conductors", "design": {"substrate": "PtTe2", "film": "Pt", "fit": 1}, "method": "One abrupt interface between two stoichiometric slabs in vacuum, at 0 K, with the film strained to the substrate. Indices are on the axes of each space group's standard setting. Each crystal was relaxed beforehand in r²SCAN+rVV10 in VASP. The learned potential PET-MAD ranked its faces and endings, and with D3 chose the arrangement, and but for magnetic metals and some other magnets set the film's thinning and inner displacements and each slab's far face, which DFT holds as they are. r²SCAN+rVV10 in our DFT code (PAW, 480 eV, dipole correction) relaxed up to 6 Å on each side of the interface, and the same atoms of each slab alone, for up to three pairs of endings. The values are those of the pair with the highest work of separation less the cost of its two cuts, which is the potential's less what the bare slabs gain in DFT.", "check_against_measurements": {"summary": "The works were compared with published values for 30 pairs. The 6 pairs of solid elements, whose values rest on estimated surface energies, were 0.27 J/m² off (root mean square), but the 24 of a metal on a carbide, nitride or boride, mostly measured as liquid drops and then raised by 28% (the median by which the solid metals' calculated surface energies exceed their liquids' measured surface tensions), were 1.3 J/m² too high on average, and their differences hardly beat predicting none (1.15 against 1.26 J/m²). The work functions of 41 faces, nearly all of elements, were 0.31 eV off, and 0.11 eV too low on average. Works between other compounds, and the distance, are unchecked. About a fifth of the library was added after this comparison: most of its magnets, ordered alloys and semimetals, every crystal of over 24 atoms, and those with Pr, Nd or a noble gas.", "properties": {"work of separation": {"bar": "missed, with an error in a change of 1.18 J/m², against a bar of 0.45 and 1.44 for predicting no change", "least_change_taken_as_resolved": "1.45 J/m²"}, "contact potential": {"bar": "missed, with an error in a change of 0.41 eV, against a bar of 0.30 and 0.82 for predicting no change", "least_change_taken_as_resolved": "0.45 eV"}}}, "warnings": ["Nothing tests how far the two crystals would react in time, or whether this interface could be grown. Other faces, endings or oxygen contents can give very different values."], "substrate": {"formula": "PtTe2", "space_group": "P-3m1", "lattice_lengths_A": [4.042, 4.042, 5.304], "face": "(0001)", "cells_in_the_ending": 1, "outer_planes_before_relaxing": "Te, Pt at 1.4 Å, Te at 2.7 Å", "on_the_relaxed_bare_face": "each element's outermost atom lies at a depth of 0.0 Å for Te and 1.4 Å for Pt", "bare_work_function_eV": 4.48}, "film": {"formula": "Pt", "space_group": "Fm-3m", "lattice_lengths_A": [3.935, 3.935, 3.935], "face": "(111)", "cells_in_the_ending": 1, "outer_planes_before_relaxing": "Pt, Pt at 2.3 Å", "note": "The lattice lengths are the unstrained crystal's, and the bare levels the strained film's.", "bare_work_function_eV": 5.79}, "fit": "9 cells of Pt(111) on 4 of PtTe₂(0001), with [01-1] along [11-20], in 56.6 Å² and 90 atoms; the film is strained by −3.1% and −3.1% in the plane and +4.4% along its normal", "values": {"work_of_separation_J_per_m2": 1.89, "shortest_distance_across_A": 2.53, "contact_potential_eV": 1.3}, "standard_errors": {}, "definitions": {"work_of_separation_J_per_m2": "The energy to part the interface into two relaxed slabs, with the film still strained.", "shortest_distance_across_A": "The shortest distance between an atom of the substrate and one of the film.", "contact_potential_eV": "The film's work function less the substrate's, on the bare faces that join."}, "search": ["the learned potential PET-MAD, with D3's dispersion, relaxed 32 placings, and has a work of separation of 1.85 J/m² for this one", "PtTe₂ ends, before relaxing and in one cell of its face, in Te, Pt at 1.4 Å, Te at 2.7 Å"], "other_endings": [], "bonding": "shortest distance across 2.53 Å (Pt–Te, the film's atom first); contacts within 1.17 times their covalent radii and 0.7 Å of both atoms' shortest: Pt–Te 12.4 per nm² at 2.53–2.70 Å", "structure": {"cell_A": [[8.085, 0.0, 0.0], [-4.042, 7.002, 0.0], [0.0, 0.0, 40.96]], "symbols": "Te Pt Te Te Pt Te Te Pt Te Te Pt Te Te Pt Te Te Pt Te Te Pt Te Te Pt Te Te Pt Te Te Pt Te Te Pt Te Te Pt Te Pt Pt Pt Pt Pt Pt Pt Pt Pt Pt Pt Pt Pt Pt Pt Pt Pt Pt Pt Pt Pt Pt Pt Pt Pt Pt Pt Pt Pt Pt Pt Pt Pt Pt Pt Pt Pt Pt Pt Pt Pt Pt Pt Pt Pt Pt Pt Pt Pt Pt Pt Pt Pt Pt", "substrate_atoms": 36, "positions_from_the_learned_potential_A": [[2.02, 1.16, 6.62], [4.04, 7.0, 8.0], [-0.0, 2.33, 9.36], [2.02, 1.17, 12.01], [0.0, 0.0, 13.37], [-0.0, 2.33, 14.74], [2.06, 1.14, 17.31], [4.04, 6.99, 18.62], [0.0, 2.33, 19.89], [-0.0, 4.66, 6.62], [6.06, 3.5, 8.0], [-2.03, 5.83, 9.36], [-0.0, 4.67, 12.01], [-2.02, 3.5, 13.37], [-2.02, 5.83, 14.74], [0.0, 4.72, 17.31], [6.05, 3.51, 18.62], [-2.02, 5.83, 20.11], [6.06, 1.16, 6.62], [-0.0, 7.0, 8.0], [4.04, 2.33, 9.36], [6.06, 1.17, 12.01], [4.04, 0.0, 13.37], [4.04, 2.33, 14.74], [6.03, 1.14, 17.31], [4.05, 0.0, 18.74], [4.04, 2.33, 20.11], [4.04, 4.66, 6.62], [2.02, 3.5, 8.0], [2.02, 5.83, 9.36], [4.04, 4.67, 12.01], [2.02, 3.5, 13.37], [2.02, 5.83, 14.74], [4.04, 4.67, 17.31], [2.03, 3.51, 18.62], [2.02, 5.83, 20.11], [1.4, 6.19, 34.34], [5.44, 0.75, 31.94], [1.4, 4.64, 29.58], [1.37, 6.2, 27.25], [5.4, 0.77, 24.89], [-0.01, 7.0, 22.61], [6.79, 1.52, 34.34], [-1.29, 3.08, 31.94], [2.75, 6.97, 29.58], [6.77, 1.53, 27.19], [-1.35, 3.1, 24.78], [5.38, 2.33, 22.41], [0.05, 3.86, 34.34], [0.05, 5.41, 31.94], [0.05, 2.3, 29.58], [0.02, 3.86, 27.19], [0.0, 5.42, 24.89], [-1.36, 4.67, 22.41], [4.09, 6.19, 34.34], [0.05, 0.75, 31.94], [4.09, 4.64, 29.58], [4.07, 6.21, 27.25], [0.0, 0.76, 24.78], [2.68, 6.99, 22.42], [1.4, 1.52, 34.34], [1.4, 3.08, 31.94], [-2.64, 6.97, 29.58], [1.37, 1.53, 27.2], [1.35, 3.1, 24.78], [-0.01, 2.33, 22.41], [2.74, 3.86, 34.34], [2.75, 5.41, 31.94], [2.75, 2.3, 29.58], [2.71, 3.86, 27.25], [2.7, 5.43, 24.93], [1.34, 4.67, 22.42], [-1.3, 6.19, 34.34], [2.75, 0.75, 31.94], [-1.3, 4.64, 29.58], [-1.32, 6.2, 27.25], [2.69, 0.77, 24.89], [-2.7, 6.99, 22.41], [4.09, 1.52, 34.34], [4.1, 3.08, 31.94], [0.05, 6.97, 29.58], [4.07, 1.53, 27.25], [4.04, 3.09, 24.92], [2.69, 2.33, 22.41], [5.44, 3.86, 34.34], [-2.64, 5.41, 31.94], [5.44, 2.3, 29.58], [5.42, 3.86, 27.24], [-2.69, 5.43, 24.92], [4.03, 4.66, 22.6]], "relaxed_positions_A": [[2.02, 1.16, 6.62], [4.04, 7.0, 8.0], [-0.0, 2.33, 9.36], [2.02, 1.17, 12.01], [0.0, 0.0, 13.37], [0.0, 2.33, 14.74], [2.16, 1.09, 17.28], [4.13, 6.93, 18.59], [0.1, 2.27, 19.85], [-0.0, 4.66, 6.62], [6.06, 3.5, 8.0], [-2.03, 5.83, 9.36], [0.0, 4.67, 12.01], [-2.02, 3.5, 13.37], [-2.02, 5.83, 14.74], [0.09, 4.67, 17.29], [6.14, 3.45, 18.59], [-1.94, 5.77, 20.1], [6.06, 1.16, 6.62], [-0.0, 7.0, 8.0], [4.04, 2.33, 9.36], [6.06, 1.17, 12.01], [4.04, 0.0, 13.37], [4.04, 2.33, 14.74], [6.1, 1.08, 17.29], [4.14, -0.06, 18.72], [4.14, 2.29, 20.1], [4.04, 4.66, 6.62], [2.02, 3.5, 8.0], [2.02, 5.83, 9.36], [4.04, 4.67, 12.01], [2.02, 3.5, 13.37], [2.02, 5.83, 14.74], [4.14, 4.61, 17.27], [2.13, 3.45, 18.59], [2.13, 5.77, 20.1], [1.33, 6.23, 34.33], [5.38, 0.78, 31.93], [1.33, 4.68, 29.58], [1.4, 6.19, 27.24], [5.47, 0.73, 24.89], [0.09, 6.94, 22.58], [6.72, 1.56, 34.33], [-1.36, 3.12, 31.93], [2.68, 7.01, 29.58], [6.8, 1.52, 27.2], [-1.27, 3.06, 24.79], [5.47, 2.27, 22.43], [-0.01, 3.9, 34.33], [-0.01, 5.45, 31.93], [-0.01, 2.34, 29.58], [0.06, 3.85, 27.2], [0.08, 5.39, 24.89], [-1.26, 4.62, 22.42], [4.03, 6.23, 34.33], [-0.01, 0.78, 31.93], [4.03, 4.68, 29.58], [4.1, 6.19, 27.23], [0.08, 0.73, 24.79], [2.78, 6.95, 22.42], [1.33, 1.56, 34.33], [1.34, 3.12, 31.93], [-2.71, 7.01, 29.58], [1.4, 1.52, 27.19], [1.43, 3.06, 24.79], [0.09, 2.28, 22.39], [2.68, 3.9, 34.33], [2.68, 5.45, 31.93], [2.68, 2.34, 29.58], [2.75, 3.85, 27.23], [2.77, 5.4, 24.88], [1.43, 4.61, 22.42], [-1.36, 6.23, 34.33], [2.68, 0.78, 31.93], [-1.36, 4.68, 29.58], [-1.3, 6.19, 27.24], [2.77, 0.73, 24.88], [-2.6, 6.94, 22.43], [4.03, 1.56, 34.33], [4.03, 3.12, 31.93], [-0.01, 7.01, 29.58], [4.1, 1.52, 27.24], [4.12, 3.06, 24.89], [2.79, 2.27, 22.43], [5.38, 3.9, 34.33], [-2.7, 5.45, 31.93], [5.38, 2.34, 29.58], [5.45, 3.85, 27.23], [-2.62, 5.39, 24.89], [4.13, 4.61, 22.5]], "largest_force_eV_per_A": 0.062}, "run_times": ["structure search with the learned potential PET-MAD and D3 (90 atoms): 85 s on 16 vCPUs (Intel Xeon).", "r²SCAN+rVV10 relaxation of a slab in our DFT code, 3 runs (36 to 90 atoms): 44 to 264 s each on 16 vCPUs (AMD EPYC).", "r²SCAN+rVV10 single point of a slab in our DFT code, 3 runs (36 to 90 atoms): 74 to 291 s each on 16 vCPUs (AMD EPYC)."]}